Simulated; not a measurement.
{"formula": "LaYAl2", "space_group": "Amm2", "property": "plasma frequency and Fermi velocity", "method": {"name": "r²SCAN", "program": "The DFT code and BoltzTraP2 26.3.1", "known_error": "In our tests on 28 metals, its plasma frequencies missed the measured ones by 13% in the median and were mostly too high, most of all in the magnets Fe and FeSn, at 1.7 and 2.6 times the measured."}, "notes": ["BoltzTraP2 interpolated the bands from 288 irreducible k-points. The sums over the Fermi surface are at 300 K, without spin–orbit coupling. The plasma frequency is Drude's, unscreened. All electrons are taken to have one mean free path λ, which isn't calculated. Correlations that make electrons heavier are left out.", "These are the figures of the magnetic order that is given, and can change much with that order."], "caution": "The crystal's structure or ground state is in some doubt; see the notes after the results.", "values": {"plasma_frequency_eV": 2.24, "rms_fermi_velocity_1e5_m_per_s": 2.79, "resistivity_times_mean_free_path_1e-16_ohm_m2": 29.0, "lowest_plasma_frequency_eV": 2.0, "highest_plasma_frequency_eV": 2.58, "resistivity_times_mean_free_path_along_best_axis_1e-16_ohm_m2": 24.1, "resistivity_times_mean_free_path_along_worst_axis_1e-16_ohm_m2": 33.3, "spin_polarisation_of_current_percent": 0}, "structure": {"cell": {"a": 4.276, "b": 4.548, "c": 11.48}, "sites": [["La", "2a", 0, 0, 0], ["Y", "2b", 0.5, 0, 0.2772], ["Al", "2a", 0, 0, 0.7135], ["Al", "2b", 0.5, 0, 0.5771]], "relaxed_in": "r²SCAN", "starting_structure": "a calculated one from the Alexandria database"}, "ground_state": {"method": "r²SCAN", "program": "dft", "energy_above_hull_meV_per_atom": 49, "magnetic_order": "ferromagnetic", "kind_of_order_is_decided_in_this_method": false}, "notes_on_the_results": {"notes": ["The plasma frequency is 2.58 eV along a, 2.09 along c and 2.00 along b, with a root mean square of 2.24.", "The resistivity times λ is 24.1 × 10⁻¹⁶ Ω m² along a, 31.4 along c and 33.3 along b, with a harmonic mean of 29.0.", "The mean plasma frequency is 1.59 eV for the majority spin and 1.58 eV for the minority spin, which add in squares. In these sums the two spins have 0.35 and 0.34 states per eV and atom, with root-mean-square velocities of 2.79 and 2.79 × 10⁵ m/s. With one relaxation time, the current's spin polarisation is 0%.", "The remaining notes are on the crystal's structure and ground state.", "The crystal's relaxation moved far from the starting structure.", "The magnetic order is undecided, since the lowest states are too close to rank with confidence. DFT often gives a metal weak moments that the real one lacks, so this one's may not be real."]}, "run_times": {"this_property": ["r²SCAN single point with band energies, 3 runs (4 atoms, 1,944 k-points, spin-polarised): from 31 s (bands at 126 k-points) to 54 s (bands at 320 k-points) on 16 vCPUs (Intel Xeon), summing to 2.1 min.", "BoltzTraP2, band interpolation and Boltzmann transport, 2 runs (4 atoms, 10 bands): 3 s (126 irreducible k-points) and 3 s (288 irreducible k-points) on 4 vCPUs (AMD EPYC).", "Together these used 35 vCPU-minutes."]}}